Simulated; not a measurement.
{"formula": "La2Zn3Sn", "space_group": "Fmmm", "property": "Bader charges", "method": {"name": "r²SCAN, with Bader's analysis of the density", "program": "our DFT code", "known_error": "In our tests on over 100 crystals, our DFT code's and VASP's mean charges of an element differed by 0.01 e in the median, and by about 0.3 e at most, in perchlorates, where our DFT code's match a calculation with all the electrons."}, "notes": ["Sites are numbered by element in the order of the structure's list, and are given only where an element's atoms differ by 0.05 e or more.", "A Bader charge is not an oxidation state: in a salt it's usually smaller, and in an alloy it also counts how the atoms share the space.", "Our own script averages the atoms' charges, and gives any maximum of the density on a bond between two like atoms of a non-metal or metalloid to those atoms.", "Electrons between the atoms, as in an electride, count as an atom's unless the density has a maximum there.", "The values leave out spin–orbit coupling."], "caution": "The crystal's structure or ground state is in some doubt; see the notes after the results.", "values": {"mean_charges_e": {"La": 1.41, "Zn": -0.55, "Sn": -1.17}, "charges_of_unlike_sites_e": {"Zn1": -0.47, "Zn2": -0.58}, "mean_basin_volumes_Å3": {"La": 24.4, "Zn": 22.2, "Sn": 32.7}}, "structure": {"cell": {"a": 8.091, "b": 9.212, "c": 15.891}, "sites": [["La", "8f", 0.25, 0.25, 0.25], ["La", "8g", 0.2422, 0, 0], ["Zn", "8i", 0, 0, 0.1619], ["Zn", "16m", 0, 0.2442, 0.08], ["Sn", "8i", 0, 0, 0.3344]], "relaxed_in": "r²SCAN", "starting_structure": "a calculated one from the Alexandria database"}, "ground_state": {"method": "r²SCAN", "program": "our DFT code", "energy_above_hull_meV_per_atom": 30, "magnetic_order": "ferromagnetic"}, "notes_on_the_results": {"notes": ["The remaining notes are on the crystal's structure and ground state.", "DFT often gives a metal weak moments that the real one lacks, so this one's may not be real."]}, "run_times": {"this_property": ["Our DFT code, r²SCAN single point with Bader charges (12 atoms, 288 k-points, spin-polarised): 51 s on 16 vCPUs (AMD EPYC)."]}}